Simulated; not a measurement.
{"material": "amorphous Hf₆₆Ba₂₃Zr₁₁ oxide", "family": "amorphous high-κ oxides", "design": {"base": "Hf", "second": "Ba", "second_percent": 23, "third": "Zr", "third_percent": 11, "fourth": null, "fourth_percent": 0, "nitrogen": 0}, "nominal_atomic_percent": {"Ba": 8.3, "Hf": 23.83, "O": 63.9, "Zr": 3.97}, "method": "One cell of this glass, which learned potentials quenched from the melt and DFT then relaxed. One cell's values scatter about the glass's. Springs kept the hot anions from pairing. So fast a quench leaves more disorder than a real glass has, and the composition may really crystallise or unmix. VASP then calculated the cells in r²SCAN+rVV10 at one k-point, without spin. A cell counts as relaxed if no force is over 0.15 eV/Å. A learned potential proposes how the ions follow a strain or a field, and directions in which it slides are pinned. That can leave one cell's modulus a fifth too high. The moduli are Voigt's averages, an upper bound. Neighbours are counted within 1.32 times the cation's usual distance to its three nearest anions, and their means are over the cations. The mean bond length averages each kind of bond's median. The formation energy is from the elements' crystals and molecules, whose runs had their own cutoff and k-meshes, with no correction. The electrons' responses are plain r²SCAN's. The spectrum is of independent electrons on a finer mesh, with the empty bands raised by HSE06's shift. Tauc's line is fitted where α is 30,000 to 200,000 per cm, and no gap is given where it ends well below the cells' lowest transitions. The index is at 633 nm, from ε∞ in a finite field, with that spectrum's dispersion.", "check_against_measurements": {"summary": "Against measurements on dense films and bulk glasses of oxides and oxynitrides, this method's mean error, and its root-mean-square error in a change, were: density 1% low and 5% (45 cases); Young's modulus 18% low and 21% (29 cases); index 1% high and 3% (34 cases); dielectric constant κ 3% low and 37% (76 cases); Tauc gap 13% low and 23% (31 cases, and 1 with no value). Over amorphous materials of all sorts, they were 1% high and 2% for 50 bond lengths, and 1% high and 13% for 53 coordination numbers. No formation energy or thermal conductivity was compared.", "properties": {"density": {"bar": "met", "least_change_taken_as_resolved": "12%"}, "Young's modulus": {"bar": "missed, with an error in a change of 21% (23% among films), against a bar of 11% and 64% for predicting no change", "least_change_taken_as_resolved": "26%"}, "refractive index": {"bar": "missed, with an error in a change of 4.1% among films, against a bar of 3.5% and 19% for predicting no change", "least_change_taken_as_resolved": "7%"}, "dielectric constant κ": {"bar": "missed, with an error in a change of 37% (45% among films), against a bar of 15% and 90% for predicting no change", "least_change_taken_as_resolved": "57%"}, "Tauc gap": {"bar": "missed, with an error in a change of 23%, against a bar of 9% and 39% for predicting no change", "least_change_taken_as_resolved": "26%"}, "mean bond length": {"bar": "missed, with an error in a change of 2.7% among films, against a bar of 2% and 22% for predicting no change", "least_change_taken_as_resolved": "4%"}, "mean coordination number": {"bar": "missed, with an error in a change of 13% (15% among films), against a bar of 10% and 69% for predicting no change", "least_change_taken_as_resolved": "17%"}}}, "atoms_in_the_cell": {"Ba": 8, "Hf": 24, "O": 64, "Zr": 4}, "density_g_per_cm3": 7.507, "youngs_modulus_gpa": 89.262, "mean_coordination": 6.194, "mean_bond_length_angstrom": 2.286, "formation_energy_ev_per_atom": -3.64, "static_dielectric_constant": 16.536, "refractive_index": 1.965, "tauc_gap_ev": 5.579, "bulk_modulus_gpa": 74.016, "shear_modulus_gpa": 34.358, "electronic_dielectric_constant": 3.755, "hse06_gap_between_levels_at_gamma_ev": 5.155, "failures": [], "structure_from_the_learned_potential": {"cubic_cell_side_angstrom": 11.46, "positions_angstrom": {"Ba": [[10.183, 2.862, 9.423], [1.657, 10.523, 7.734], [7.831, 0.527, 1.54], [0.218, 2.986, 4.874], [2.182, 4.654, 7.462], [5.959, 7.74, 1.751], [6.009, 3.699, 7.953], [10.767, 5.657, 1.64]], "Hf": [[7.74, 5.226, 4.28], [4.961, 3.069, 4.293], [7.584, 0.707, 7.623], [5.874, 11.338, 4.832], [4.554, 7.411, 8.58], [3.479, 9.456, 10.719], [9.224, 8.522, 0.264], [4.254, 1.026, 9.679], [6.911, 9.836, 9.737], [3.833, 11.424, 2.432], [3.466, 1.232, 6.154], [0.913, 11.083, 3.909], [9.49, 10.938, 5.283], [9.298, 8.309, 4.034], [2.07, 8.665, 1.958], [4.034, 8.73, 5.146], [8.16, 6.625, 9.289], [2.65, 5.694, 3.165], [0.668, 11.104, 11.384], [9.997, 10.427, 9.116], [10.065, 5.613, 6.744], [7.074, 8.306, 6.514], [0.162, 7.151, 9.367], [7.735, 4.656, 0.284]], "O": [[5.81, 0.978, 8.476], [8.794, 8.717, 9.564], [10.232, 10.277, 11.319], [2.721, 6.676, 1.279], [5.381, 5.159, 0.497], [9.421, 7.854, 2.119], [4.997, 7.558, 6.592], [9.262, 4.437, 5.203], [4.234, 10.72, 5.981], [1.191, 4.156, 2.626], [7.904, 5.116, 2.337], [2.297, 8.544, 6.07], [10.69, 0.703, 4.236], [8.743, 10.187, 3.546], [2.759, 9.926, 3.632], [3.223, 3.121, 5.549], [6.922, 10.003, 7.628], [1.643, 0.544, 5.594], [4.186, 1.006, 4.109], [1.862, 5.703, 5.023], [1.073, 7.363, 3.153], [8.103, 6.514, 7.152], [7.435, 4.873, 9.689], [7.409, 9.556, 0.261], [8.851, 9.053, 5.953], [6.117, 4.48, 5.084], [6.484, 7.853, 8.854], [8.174, 11.399, 9.561], [3.93, 4.146, 2.863], [6.99, 2.811, 0.385], [11.409, 0.282, 9.561], [8.237, 2.476, 7.887], [10.359, 6.773, 4.963], [6.064, 9.288, 4.968], [11.158, 4.015, 7.173], [10.031, 5.944, 8.871], [7.723, 0.4, 5.526], [7.999, 6.817, 11.358], [5.561, 1.74, 5.923], [2.564, 11.305, 10.421], [2.905, 3.924, 0.317], [10.768, 7.351, 11.133], [1.62, 9.049, 11.414], [9.678, 11.342, 7.317], [0.79, 10.311, 1.958], [11.403, 9.03, 8.76], [1.761, 6.111, 9.872], [5.754, 10.978, 2.825], [0.341, 6.722, 7.169], [7.602, 7.212, 4.442], [5.995, 2.45, 2.735], [4.191, 5.535, 8.972], [11.217, 9.471, 4.737], [3.093, 1.518, 8.098], [4.76, 2.722, 10.369], [3.758, 1.467, 1.106], [4.463, 7.628, 10.732], [3.864, 7.364, 3.647], [9.571, 4.118, 0.089], [3.278, 8.89, 8.78], [3.836, 9.598, 1.321], [1.919, 1.116, 2.917], [0.584, 1.575, 0.486], [5.146, 10.64, 10.363]], "Zr": [[3.475, 5.705, 11.046], [5.077, 3.18, 0.945], [1.911, 2.595, 1.516], [0.831, 7.464, 5.266]]}}, "structure_relaxed_by_dft": {"cubic_cell_side_angstrom": 11.441, "positions_angstrom": {"Ba": [[10.175, 2.849, 9.416], [1.634, 10.526, 7.729], [7.832, 0.506, 1.534], [0.237, 2.975, 4.869], [2.187, 4.623, 7.462], [5.972, 7.747, 1.773], [5.985, 3.697, 7.948], [10.727, 5.646, 1.661]], "Hf": [[7.722, 5.22, 4.277], [4.956, 3.057, 4.287], [7.557, 0.718, 7.601], [5.882, 11.316, 4.81], [4.541, 7.405, 8.556], [3.47, 9.434, 10.697], [9.204, 8.502, 0.258], [4.236, 1.039, 9.695], [6.885, 9.823, 9.707], [3.823, 11.403, 2.426], [3.483, 1.221, 6.16], [0.919, 11.059, 3.911], [9.482, 10.925, 5.284], [9.282, 8.298, 4.037], [2.085, 8.631, 1.96], [4.021, 8.729, 5.136], [8.137, 6.624, 9.259], [2.638, 5.677, 3.154], [0.674, 11.069, 11.375], [9.968, 10.421, 9.118], [10.044, 5.597, 6.736], [7.051, 8.29, 6.485], [0.166, 7.135, 9.343], [7.712, 4.662, 0.271]], "O": [[5.789, 0.988, 8.486], [8.764, 8.707, 9.547], [10.206, 10.266, 11.313], [2.721, 6.661, 1.271], [5.389, 5.157, 0.507], [9.381, 7.846, 2.117], [4.985, 7.548, 6.571], [9.255, 4.43, 5.187], [4.236, 10.695, 5.969], [1.193, 4.156, 2.625], [7.885, 5.12, 2.333], [2.289, 8.539, 6.069], [10.684, 0.702, 4.223], [8.719, 10.174, 3.547], [2.767, 9.908, 3.633], [3.23, 3.108, 5.542], [6.892, 10.004, 7.593], [1.655, 0.544, 5.584], [4.195, 1.002, 4.107], [1.879, 5.69, 5.023], [1.067, 7.334, 3.149], [8.087, 6.493, 7.128], [7.413, 4.87, 9.664], [7.383, 9.531, 0.248], [8.835, 9.042, 5.948], [6.097, 4.48, 5.081], [6.472, 7.85, 8.811], [8.143, 11.386, 9.539], [3.917, 4.116, 2.852], [6.979, 2.807, 0.385], [11.387, 0.289, 9.557], [8.222, 2.485, 7.872], [10.342, 6.763, 4.96], [6.051, 9.267, 4.935], [11.147, 4.005, 7.172], [10.008, 5.94, 8.856], [7.722, 0.412, 5.508], [7.987, 6.801, 11.333], [5.573, 1.72, 5.925], [2.546, 11.279, 10.399], [2.887, 3.922, 0.312], [10.743, 7.332, 11.111], [1.611, 9.021, 11.397], [9.658, 11.324, 7.31], [0.812, 10.299, 1.961], [11.37, 9.02, 8.754], [1.767, 6.101, 9.854], [5.747, 10.954, 2.806], [0.341, 6.707, 7.167], [7.582, 7.207, 4.444], [5.998, 2.423, 2.738], [4.192, 5.525, 8.949], [11.203, 9.458, 4.734], [3.085, 1.519, 8.103], [4.746, 2.758, 10.345], [3.764, 1.442, 1.061], [4.473, 7.622, 10.696], [3.84, 7.368, 3.618], [9.558, 4.12, 0.092], [3.252, 8.873, 8.757], [3.831, 9.584, 1.312], [1.942, 1.105, 2.906], [0.58, 1.559, 0.507], [5.125, 10.625, 10.342]], "Zr": [[3.489, 5.689, 11.022], [5.076, 3.172, 0.95], [1.914, 2.588, 1.515], [0.833, 7.446, 5.266]]}}, "run_times": ["melt and quench on the learned potential PET-MAD-S 1.6 (with VASP's single points, to correct its pressure), 6 runs (100 to 102 atoms): 7,140 to 11,306 s each on 4 vCPUs (AMD EPYC).", "r²SCAN+rVV10 relaxation in VASP, 6 runs (100 to 102 atoms): 528 to 1,411 s each on 16 vCPUs (AMD EPYC, Intel Xeon).", "r²SCAN response to a field in VASP, 4 runs (100 to 102 atoms): 1,309 to 3,400 s each on 16 vCPUs (AMD EPYC, Intel Xeon).", "r²SCAN+rVV10 force constants in VASP, 4 runs (100 to 102 atoms): 791 to 3,546 s each on 16 vCPUs (AMD EPYC, Intel Xeon).", "r²SCAN+rVV10 elastic constants in VASP, 6 runs (100 to 102 atoms): 1,140 to 2,977 s each on 16 vCPUs (AMD EPYC, Intel Xeon).", "HSE06 levels in VASP, 4 runs (100 to 102 atoms): 313 to 606 s each on 16 vCPUs (AMD EPYC, Intel Xeon).", "r²SCAN optical spectrum in VASP, 4 runs (100 to 102 atoms): 735 to 1,641 s each on 16 vCPUs (AMD EPYC, Intel Xeon)."]}